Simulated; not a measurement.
{"formula": "LaFe4Sb12", "space_group": "Im-3", "property": "phonon-limited electrical resistivity", "method": {"name": "An attempt at harmonic phonons and their coupling to the electrons by linear response in r²SCAN, without spin–orbit coupling, and then at the Boltzmann equation, whose result our own script scales to the converged plasma energy", "program": "dft", "known_error": "In our tests it gave 0.35 to 1.6 times the measured resistivities of 37 compounds, and typically 0.85 times."}, "notes": ["Spin fluctuations are left out, and if they are strong here they would add to the resistivity.", "The remaining notes are on the crystal's structure and ground state.", "r²SCAN puts the magnetic metals Cr, Fe and Co too low in energy beside many of their compounds, so one that has been made can seem unstable, most of all where that element is among its competing phases.", "r²SCAN can give a metal moments that are too large, or that the real one lacks, and can choose the wrong order."], "structure": {"cell": {"a": 9.173}, "sites": [["La", "2a", 0, 0, 0], ["Fe", "8c", 0.25, 0.25, 0.25], ["Sb", "24g", 0, 0.1614, 0.3364]], "relaxed_in": "r²SCAN", "starting_structure": "a calculated one from the Materials Project"}, "values": {"resistivity_300K_microohm_cm": null}, "ground_state": {"method": "r²SCAN", "program": "dft", "energy_above_hull_meV_per_atom": 46, "magnetic_order": "antiferromagnetic"}, "notes_on_the_results": {"notes": ["No value is given. The ground state has moments, which a run in PBEsol didn't keep, and this calculation is of the crystal without them.", "It is a semimetal or a poor metal, with a plasma energy of 1.3 eV in r²SCAN, whose few carriers depend too much on the functional and the mesh. The run for the linear response has 3.7 times as many states at the Fermi level as the ground state's, so its coupling could be that of another state. Relaxed again, its volume is 1.4% smaller. The run's numbers follow all the same. They may be far off.", "The DFT code relaxed the crystal again in r²SCAN, where its volume is 1.4% smaller. Linear response gave its harmonic phonons and their coupling to the electrons, on a mesh that stands for a supercell 16 Å wide. The electrons' smearing of 0.4 eV, with which the phonons were calculated, can hide a weak charge-density wave. For the sums over the Fermi surface, the phonons and their coupling were interpolated onto a much denser mesh.", "By the Boltzmann equation, phonons give a perfect crystal 246 μΩ cm at 300 K.", "Carriers, in r²SCAN: a plasma energy of 1.25 eV, 0.87 states per eV per atom at the Fermi level, and a root mean square speed of 0.12 × 10⁶ m/s.", "Scattering: λ = 0.50, and λ_tr = 0.50 with each collision counted by how much it turns the current. Half of λ_tr comes from phonons under 17.9 meV. The lifetime, by Drude's formula, is 12.7 fs.", "In μΩ cm, the resistivity is 1207 λ_tr over the square of the plasma energy in eV, times 0.95 for how fully 300 K excites the phonons, and times 0.67 for the rest: the current favours the states that scatter least, and the bands change within kT of the Fermi level. With only the temperature and the phonons' excitation changed, as in Ziman's formula, it rises by 0.369% per K at 300 K, and falls to 35.5 μΩ cm at 77 K, where that formula errs high. Half of the resistivity at 77 K comes from phonons under 16.3 meV.", "The mean free path, weighted by the current, is 4.14 nm. A square wire 8 nm wide along an edge of the cubic cell would have 296 μΩ cm, if its walls scatter every electron diffusely. Wires in other directions may differ: in our two tests on cubic metals, they gave up to 7% more in NiAl, and about twice as much in ReO₃.", "By Drude's formula, the resistivity is scaled from the plasma energy on the Fermi surface's mesh to the converged one. The mean free path isn't scaled, and its change with the mesh isn't given. With an eighth of the points on the mesh for the Fermi surface, the resistivity comes out 3% lower, and the wire's differs by 3%. The density of states on the mesh for the Fermi surface is 12% above the converged one, so λ is probably about as much too high. The figure that is given for the states at the Fermi level is the converged one, and not the mesh's. The phonons' own mesh wasn't refined."]}, "run_times": {"this_property": ["r²SCAN single point, 2 runs (17 atoms): 11 s (3×3×3 k-mesh) and 32 s (256 k-points) on 4 vCPUs (AMD EPYC).", "r²SCAN relaxation (17 atoms, 5×5×5 k-mesh, 4 steps): 9 s on 16 vCPUs (AMD EPYC).", "r²SCAN DFPT electron–phonon coupling with its ground state, Boltzmann resistivity and Eliashberg equations (17 atoms, 4×4×4 k-mesh, 2×2×2 q-mesh, 12×12×12 fine k- and q-mesh): 17 min on 60 vCPUs (Intel Xeon).", "Together these used 17 vCPU-hours."]}}